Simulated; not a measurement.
{"formula": "Pb3Zn3PoO6(PO4)2", "space_group": "P321", "property": "orbital make-up of the electronic states", "method": {"name": "r²SCAN, with Löwdin's projections of the states", "program": "our DFT code", "known_error": "In our tests on 61 crystals, our DFT code and VASP agreed within 0.05 eV on a centre and 1 point on a share nine times in ten, but another choice of orbitals often changes a share by 10 to 60% of itself, and typically moves a centre by 0.1 eV, or by 0.3 for an early metal's d and 0.7 for a metal's p."}, "notes": ["Our DFT code projects the states on free atoms' orbitals, made orthogonal by Löwdin's method, and our own script averages over energy, so counts and shares are approximate.", "A shell's centre is the mean energy of the middle 80% of its filled states, over all its element's atoms, and its marks are the means around their 10% and 90% points. Its count includes its share of the bonds, so a formally empty shell has one too.", "What a shell has below the lowest energy that is counted, as in the 2s bands of N, O and F, is left out, so its count can be short.", "In our tests against measurement (in arXiv:1505.05245 and arXiv:2007.11150), r²SCAN put the d states of Zn and Cd 1.6 to 3.2 eV too high.", "Energies are from the valence-band top, and states are counted down to −12 eV, or −17 for Pb 6s and Zn 3d. A shell may have gaps between its marks, so its centre is a mean and needn't be a level. Weight in a distant band can pull a mark far out, and the centre too.", "The shares of the highest filled and the lowest empty state are means over any states that are degenerate with them. Those within 0.3 eV can differ, since a flatter band nearby can outweigh that state.", "The rest of the states lies in shells that aren't named, such as most elements' outer s, or in no orbital, as between the atoms. Most metals' empty p shells aren't projected on, so their neighbours' counts and shares take in part of that weight.", "These states are calculated without spin–orbit coupling, which would split Pb 6p and Po 6p.", "The remaining notes are on the crystal's structure and ground state.", "Nearly all the compounds of Po from which the hull is built are copies of like elements' compounds, so a missing competing phase is likelier than usual."], "caution": "The crystal's structure or ground state is in some doubt; see the notes after the results.", "structure": {"cell": {"a": 8.452, "c": 5.233}, "sites": [["Pb", "3e", 0.4128, 0, 0], ["Zn", "3f", 0.7459, 0, 0.5], ["P", "2d", "1/3", "2/3", 0.447], ["Po", "1a", 0, 0, 0], ["O", "2d", "1/3", "2/3", 0.738], ["O", "6g", 0.0935, 0.2278, 0.7779], ["O", "6g", 0.1908, 0.7117, 0.3318]], "relaxed_in": "r²SCAN", "starting_structure": "a guess, made by putting other elements into another crystal's structure, with its cell estimated from like compounds, by learned potentials and a fit to DFT's volumes"}, "values": {"filled_shells": {"Pb 6s": {"electrons_per_atom": 1.9, "centre_eV": -4.94, "lower_mark_eV": -6.8, "upper_mark_eV": -0.3}, "Pb 6p": {"electrons_per_atom": 0.8, "centre_eV": -2.81, "lower_mark_eV": -5.4, "upper_mark_eV": -0.8}, "Zn 3d": {"electrons_per_atom": 9.9, "centre_eV": -3.94, "lower_mark_eV": -5.3, "upper_mark_eV": -1.7}, "P 3p": {"electrons_per_atom": 1.0, "centre_eV": -4.98, "lower_mark_eV": -6.1, "upper_mark_eV": -2.7}, "Po 6p": {"electrons_per_atom": 1.3, "centre_eV": -4.6, "lower_mark_eV": -5.6, "upper_mark_eV": -2.5}, "O 2p": {"electrons_per_atom": 5.1, "centre_eV": -2.51, "lower_mark_eV": -6.0, "upper_mark_eV": -0.4}}, "shares_within_0.3_eV_of_the_valence_band_top_percent": {"O 2p": 78, "Pb 6s": 11, "Zn 3d": 7, "Pb 6p": 1, "the rest": 2}, "shares_within_0.3_eV_of_the_conduction_band_bottom_percent": {"O 2p": 63, "Pb 6p": 3, "Pb 6s": 1, "Zn 3d": 1, "the rest": 32}, "shares_of_the_highest_filled_state_percent": {"O 2p": 75, "Pb 6s": 19, "Zn 3d": 2, "Pb 6p": 1, "the rest": 2}, "shares_of_the_lowest_empty_state_percent": {"O 2p": 60, "Pb 6p": 6, "Zn 3d": 2, "Pb 6s": 1, "the rest": 32}}, "ground_state": {"method": "r²SCAN", "program": "our DFT code", "energy_above_hull_meV_per_atom": 5, "magnetic_order": "none"}, "notes_on_the_results": {"notes": ["The remaining notes are on the crystal's structure and ground state.", "Spin–orbit coupling narrows the gap in r²SCAN little, if at all. In our tests on such compounds of Pb, Bi or Po, that gap was typically 20 to 30% narrower than HSE06's, which may itself be too wide."]}, "run_times": {"this_property": ["Our DFT code, r²SCAN single point with density of states (23 atoms, 80 k-points, 704-point k-mesh for the density of states): 80 s on 16 vCPUs (Intel Xeon)."]}}